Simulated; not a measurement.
{"title": "Diffusion of Ca through C49 TiSi₂, by Si vacancies", "series": ["Ca in silicides, on a non-metal's site", "Guests in C49 TiSi₂, on the Si site"], "method": "Plane-wave PAW DFT in our DFT code, in a neutral periodic cell of the ideal crystal, of fixed size, at 0 K, with no zero-point energy or spin–orbit coupling. The learned potential PET-OMat-S 1.0 proposed starting structures, and gives none of the values. r²SCAN relaxed them with quicker settings: a 2×2×2 k-mesh, a smearing of 0.2 eV, coarser grids, larger cores for a host's late metals, and plane waves that fade out around 390 eV. r²SCAN's energies are single points at those structures, on a 5×5×5 mesh (interpolated from a coarser one) with that cutoff at 390 eV and a search for lower electronic and magnetic states, and are extrapolated from a smearing of 0.1 eV to none. PBEsol, RPBE and optB86b-vdW gave single points on the coarse mesh, with spin only where r²SCAN has moments and with those structures stretched to each one's own lattice, and take r²SCAN's correction for the mesh.", "search": "The potential found 27 forms and tried 53 paths between them. r²SCAN then made 16 relaxations, screened the saddles that could matter by single points, and made 7 climbing-image elastic bands, from bent starts. No saddle's vibrations were calculated. The search allows one vacancy, within 4.8 Å of the guest, and at most one host atom on a wrong site, so it leaves out clusters of vacancies. This is diffusion through the perfect lattice, while in a real film grain boundaries are often much faster.", "definitions": "The migration barrier is the highest saddle of the lowest path found on which the guest can travel without end, over the defect's lowest form. The pair has to travel as a whole, so the vacancy must also get round the guest, or leave it and come back. A binding energy is positive where the two attract. The activation energies are the highest saddle over the lone guest on its site, with and without the cost of making the vacancy, and hold at low temperature while few guests are paired. But where a vacancy costs less than the binding energy, most guests on these sites are paired in equilibrium, so the one with equilibrium vacancies counts from the pair, and equals the migration barrier. Clusters aren't allowed for. A guest that prefers another sort of site has to pay that difference too. A removed host atom goes to a reservoir at either of two limits. Each is where the host meets that pure element (hexagonal close-packed Ti; diamond-cubic Si) or, if that comes first, where the other element's vacancies cost nothing. Each method has its own limits, which are named as in r²SCAN. These are outer bounds, which ignore antisites, the host's other compounds and any that the guest would form. A relaxation volume is by how much the defect would swell the crystal at a fixed shape (which the bulk modulus also assumes), and directions are on the conventional cell's three axes.", "known_errors": "Against measurements, the main method's activation energies with equilibrium vacancies, taken at a pure element's chemical potential or midway between the two and not at these records' narrower limits, were 51% off on average (2.25 eV, and at worst 101% too high, for Mo in MoSi₂) for 10 cases in TiC, ZrC, NbC, NiAl, MoSi₂, TiSi₂, CoSi₂ and TiN, and 9 were too high. That misses our mark for the values. The other functionals erred alike. The cell's size and the search's limits explain a part. The rest, which wasn't tested, is probably that real samples are off stoichiometry, and diffuse by clusters of defects or along boundaries. So diffusion in a real film may be many decades faster. The barrier wasn't checked apart from the other terms. In tests, a final mesh 1.6 times as dense moved 9 barriers by 0.01 eV on average (0.4% of their size, and 0.03 eV at most), and 21 vacancies' formation energies by 0.03 eV on average (1.4% of their size, and 0.13 eV at most). Cells of twice the size moved 14 barriers by 0.09 eV on average (3.0% of their size, and 0.39 eV at most), and 12 vacancies' formation energies by 0.07 eV on average (2.3% of their size, and 0.29 eV at most). VASP in our DFT code's place moved 7 barriers by 0.01 eV on average (0.3% of their size, and 0.02 eV at most), and 4 vacancies' formation energies by 0.01 eV on average (0.3% of their size, and 0.02 eV at most). The search can miss a lower path or form. Of 53 routes that a test searched again, twice as hard and with other potentials, 4 ended with a saddle or a resting form over 0.1 eV lower, and 2 with one that much higher, by up to 23% of the barrier. Binding energies are less sure in proportion. The denser mesh moved 7 of them by 0.03 eV on average (9% of their size, and 0.06 eV at most), and the larger cells moved 10 by 0.04 eV (10%, and 0.14 eV at most).", "host": {"name": "C49 TiSi₂", "structure": "ZrSi₂ type (C49)", "space_group": "Cmcm (63)", "r²SCAN lattice constants, Å": [3.527, 13.514, 3.565], "r²SCAN bulk modulus, GPa": 139, "supercell": "120 sites, at least 13.2 Å from their images", "formation energy, eV per atom": {"r²SCAN": -0.55, "PBEsol": -0.67, "RPBE": -0.52, "optB86b-vdW": -0.57}, "r²SCAN mean Bader charges, e": {"Ti": 1.25, "Si": -0.62}, "r²SCAN chemical potentials, in eV from the pure elements'": {"Ti-rich (where Si vacancies cost nothing)": {"Ti": -0.25, "Si": -0.71}, "Si-rich": {"Ti": -1.66, "Si": 0.0}}}, "values": {"migration barrier, eV": {"r²SCAN": 1.89, "PBEsol": 1.84, "RPBE": 1.74, "optB86b-vdW": 1.76}, "vacancy's formation energy, eV": {"against pure Si": {"r²SCAN": 0.71, "PBEsol": 1.14, "RPBE": 0.69, "optB86b-vdW": 0.88}, "Ti-rich (where Si vacancies cost nothing)": {"r²SCAN": 0.0, "PBEsol": 0.14, "RPBE": 0.0, "optB86b-vdW": 0.03}, "Si-rich": {"r²SCAN": 0.71, "PBEsol": 1.14, "RPBE": 0.69, "optB86b-vdW": 0.88}}, "activation energy with equilibrium vacancies, eV": {"Ti-rich (where Si vacancies cost nothing)": {"r²SCAN": 1.89, "PBEsol": 1.84, "RPBE": 1.74, "optB86b-vdW": 1.76}, "Si-rich": {"r²SCAN": 1.89, "PBEsol": 1.84, "RPBE": 1.74, "optB86b-vdW": 1.76}}, "binding energy of the lowest pair, eV": {"r²SCAN": 1.4, "PBEsol": 1.43, "RPBE": 1.36, "optB86b-vdW": 1.42}, "activation energy at a fixed concentration of vacancies, eV": {"r²SCAN": 0.49, "PBEsol": 0.41, "RPBE": 0.39, "optB86b-vdW": 0.34}, "the path's highest hop that moves the guest": {"in which": "an atom of Si moves 2.32 Å and the guest moves 1.25 Å", "its top over the lowest pair, eV": {"r²SCAN": 1.89, "PBEsol": 1.84, "RPBE": 1.74, "optB86b-vdW": 1.76}}, "directions": "That barrier is for travel along [1 0 0] or any equivalent. A vacancy that goes further than 4.8 Å from the guest wasn't tried, and might open more directions at that barrier.", "migration barrier within the (0 1 0) plane or any equivalent (an upper bound), eV": {"r²SCAN": 2.03, "PBEsol": 1.96, "RPBE": 1.86, "optB86b-vdW": 1.88}, "migration barrier in all three dimensions (an upper bound), eV": {"r²SCAN": 3.26, "PBEsol": 3.3, "RPBE": 3.05, "optB86b-vdW": 3.16}, "agreement": "r²SCAN, PBEsol, RPBE and optB86b-vdW put the migration barrier from 1.74 to 1.89 eV, a spread of 8% of r²SCAN's value."}, "rates": {"about": "Each is log₁₀ of a rate in s⁻¹, as ν exp(−E/kT) with that functional's energy. ν is 6.5 THz, the frequency in a sine-shaped well of the limiting hop's r²SCAN height, length and mass. That leaves out the entropy and the number of equivalent hops, which can add two or more decades, and an error of 0.1 eV is 0.75 decades at 400 °C.", "one pair's passages over the highest saddle": {"100 °C": {"r²SCAN": -12.7, "PBEsol": -12.0, "RPBE": -10.8, "optB86b-vdW": -10.9}, "400 °C": {"r²SCAN": -1.3, "PBEsol": -1.0, "RPBE": -0.2, "optB86b-vdW": -0.4}, "800 °C": {"r²SCAN": 3.9, "PBEsol": 4.2, "RPBE": 4.6, "optB86b-vdW": 4.6}}}, "the lowest form, in r²SCAN": {"form": "The guest lies off the sites, 1.25 Å from the nearest. Empty sites: Si (1.3 Å from the guest), Si (1.3 Å from the guest).", "guest's nearest atoms' distances, Å": {"Ti": [2.65, 2.65], "Si": [2.81, 2.81, 2.82, 2.83, 2.87, 2.87]}, "guest's Bader charge, e": 1.15, "guest's Bader volume, Å³": 12.1, "guest's moment, μB": 0.0, "relaxation volume, Å³": 6.8, "atoms around the guest (x y z from it, Å)": "Ti -1.00 -2.23 1.02; Ti 1.00 2.23 -1.03; Si -2.67 -0.04 0.88; Si 2.67 0.04 -0.88; Si -0.87 -0.07 2.68; Si 0.87 0.07 -2.69; Si -0.82 2.62 0.85; Si 0.82 -2.61 -0.85; Ti 2.68 -2.02 0.87; Ti -2.68 2.02 -0.87; Ti 0.86 2.01 2.70; Ti -0.86 -2.01 -2.70"}, "the highest saddle, in r²SCAN": {"on a hop in which": "an atom of Si moves 2.32 Å and the guest moves 1.25 Å", "guest's nearest atoms' distances, Å": {"Si": [2.66, 2.7, 2.7, 2.78, 3.01, 3.01, 3.16, 3.18, 3.22], "Ti": [2.77, 2.79, 2.88, 2.91]}, "guest's Bader charge, e": 1.14, "guest's Bader volume, Å³": 11.2, "guest's moment, μB": 0.0, "relaxation volume, Å³": 11.7, "atoms around the guest (x y z from it, Å)": "Si 1.72 0.05 -2.03; Si 1.36 -0.16 2.32; Si -1.93 -0.03 1.89; Ti 1.71 2.17 -0.16; Si -1.99 0.03 -1.94; Ti -0.19 -2.15 1.77; Ti -0.17 -2.06 -2.00; Ti -2.03 2.09 -0.11; Si -0.15 2.49 1.68; Si 1.53 -2.59 -0.10; Si -1.88 -2.54 -0.11; Si -0.17 2.56 -1.87; Si 3.22 0.03 -0.03"}, "path": {"about": "Energies here are r²SCAN's with the quicker settings, over form A, which is the lowest with the final ones. These hops can be repeated without end, and each round advances the guest by 1.76 Å along [1 0 0] on average.", "forms": {"A": {"energy, eV": 0.0, "form": "The guest lies off the sites, 1.25 Å from the nearest. Empty sites: Si (1.3 Å from the guest), Si (1.3 Å from the guest)."}, "B": {"energy, eV": 1.82, "form": "The guest is on a site of Si, 0.01 Å from its centre. Empty site: Si (3.6 Å from the guest)."}}, "hops": [{"from": "A", "to": "B", "in which": "an atom of Si moves 2.32 Å and the guest moves 1.25 Å", "top, eV": 1.89}, {"from": "B", "to": "A", "in which": "an atom of Si moves 2.32 Å and the guest moves 1.25 Å", "top, eV": 1.89}]}, "run_times": ["r²SCAN relaxation of the perfect supercell, in our DFT code (120 atoms): 64 s on 16 vCPUs (AMD EPYC).", "r²SCAN single points at the full cutoff, on the fine mesh with a search for lower electronic states, and on the coarse mesh, in our DFT code, 8 runs (119 to 120 atoms): 25 to 32 s each on one H100.", "single points in PBEsol, RPBE, optB86b-vdW, in our DFT code, 4 runs (119 to 120 atoms): 9 to 25 s each on one H100.", "relaxations of a reference crystal or molecule in each functional, in our DFT code, 8 runs (2 to 8 atoms): 5 to 69 s each on 8 vCPUs (AMD EPYC, Intel Xeon 6975P-C).", "a search for forms and paths with the learned potential PET-OMat-S 1.0, which only proposes structures (119 atoms): 423 s on 8 vCPUs (AMD EPYC).", "a stretch of the search for the lowest path, which is many r²SCAN relaxations and elastic bands, in our DFT code (119 atoms): 135 s on one H100.", "a search for single sites' forms with the learned potential PET-OMat-S 1.0, which only proposes structures, 2 runs (119 to 120 atoms): 97 to 196 s each on 4 vCPUs (AMD EPYC, Intel Xeon).", "r²SCAN relaxations of one site, in our DFT code, 2 runs (119 to 120 atoms): 143 to 323 s each on 8 vCPUs (AMD EPYC, AMD EPYC 9755)."]}